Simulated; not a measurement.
{"material": "Pm-3m NbRh₃(111) on Cmcm CaAg(010)", "family": "joints between two conductors", "design": {"substrate": "CaAg", "film": "NbRh3", "fit": 1}, "method": "One abrupt interface between two stoichiometric slabs in vacuum, at 0 K, with the film strained to the substrate. Each crystal was relaxed beforehand in r²SCAN+rVV10 in VASP. The learned potential PET-MAD ranked its faces and endings, and with D3 chose the arrangement, and but for a ferromagnet set the film's thinning and inner displacements and each slab's far face, which DFT holds as they are. r²SCAN+rVV10 in our DFT code (PAW, 480 eV, dipole correction) relaxed up to 6 Å on each side of the interface, and the same atoms of each slab alone, for up to three pairs of endings. The values are those of the pair with the highest work of separation less what its two cuts cost in the potential.", "check_against_measurements": {"summary": "The works were compared with published values for 30 pairs. The 6 pairs of solid elements, whose values rest on estimated surface energies, were 0.27 J/m² off (root mean square), but the 24 of a metal on a carbide, nitride or boride, mostly measured as liquid drops and then raised by 28% (the median by which the solid metals' calculated surface energies exceed their liquids' measured surface tensions), were 1.3 J/m² too high on average, and their differences hardly beat predicting none (1.15 against 1.26 J/m²). The work functions of 41 faces, nearly all of elements, were 0.31 eV off, and 0.11 eV too low on average. Works between other compounds, and the distance, are unchecked. About a fifth of the library was added after this comparison: most of its magnets, ordered alloys and semimetals, every crystal of over 24 atoms, and those with Pr, Nd or a noble gas.", "properties": {"work of separation": {"bar": "missed, with an error in a change of 1.18 J/m², against a bar of 0.45 and 1.44 for predicting no change", "least_change_taken_as_resolved": "1.45 J/m²"}, "contact potential": {"bar": "missed, with an error in a change of 0.41 eV, against a bar of 0.30 and 0.82 for predicting no change", "least_change_taken_as_resolved": "0.45 eV"}}}, "warnings": ["Nothing tests whether the two crystals would react, or whether this interface could be grown. Other faces, endings or oxygen contents can give very different values."], "substrate": {"formula": "CaAg", "space_group": "Cmcm", "lattice_lengths_A": [3.979, 11.276, 4.695], "face": "(010)", "cells_in_the_ending": 1, "outer_planes_before_relaxing": "Ca, Ag at 0.8 Å, Ag at 2.4 Å", "bare_work_function_eV": 2.79}, "film": {"formula": "NbRh3", "space_group": "Pm-3m", "lattice_lengths_A": [3.86, 3.86, 3.86], "face": "(111)", "cells_in_the_ending": 1, "outer_planes_before_relaxing": "NbRh₃, NbRh₃ at 2.2 Å", "bare_work_function_eV": 5.16}, "fit": "3 cells of NbRh₃(111) on 4 of CaAg(010), with [11-2] along [20-1], in 74.7 Å² and 120 atoms; the film is strained by −0.7% and −2.8% in the plane and +1.2% along its normal", "values": {"work_of_separation_J_per_m2": 2.55, "shortest_distance_across_A": 2.64, "contact_potential_eV": 2.36}, "standard_errors": {}, "definitions": {"work_of_separation_J_per_m2": "The energy to part the interface into two relaxed slabs, with the film still strained.", "shortest_distance_across_A": "The shortest distance between an atom of the substrate and one of the film.", "contact_potential_eV": "The film's work function less the substrate's, on the bare faces that join."}, "search": ["the learned potential PET-MAD, with D3's dispersion, relaxed 32 placings, and has a work of separation of 2.84 J/m² for this one", "CaAg ends, before relaxing and in one cell of its face, in Ca, Ag at 0.8 Å, Ag at 2.4 Å", "NbRh₃ ends, before relaxing and in one cell of its face, in NbRh₃, NbRh₃ at 2.2 Å"], "other_endings": [], "bonding": "shortest distance across 2.64 Å (Rh–Ca, the film's atom first); contacts within 1.17 times their covalent radii and 0.7 Å of both atoms' shortest: Rh–Ca 12.0 per nm² at 2.64–3.12 Å, Rh–Ag 10.7 per nm² at 2.77–3.35 Å, Nb–Ag 5.4 per nm² at 2.96–3.43 Å, Nb–Ca 1.3 per nm² at 3.18 Å", "structure": {"cell_A": [[7.959, 4.695, 0.0], [-7.959, 4.695, 0.0], [0.0, 0.0, 40.96]], "symbols": "Ca Ag Ag Ca Ca Ag Ag Ca Ca Ag Ag Ca Ca Ag Ag Ca Ca Ag Ag Ca Ca Ag Ag Ca Ca Ag Ag Ca Ca Ag Ag Ca Ca Ag Ag Ca Ca Ag Ag Ca Ca Ag Ag Ca Ca Ag Ag Ca Nb Rh Rh Rh Nb Rh Rh Rh Nb Rh Rh Rh Nb Rh Rh Rh Nb Rh Rh Rh Nb Rh Rh Rh Nb Rh Rh Rh Nb Rh Rh Rh Nb Rh Rh Rh Nb Rh Rh Rh Nb Rh Rh Rh Nb Rh Rh Rh Nb Rh Rh Rh Nb Rh Rh Rh Nb Rh Rh Rh Nb Rh Rh Rh Nb Rh Rh Rh Nb Rh Rh Rh", "substrate_atoms": 48, "positions_from_the_learned_potential_A": [[0.0, 5.87, 6.63], [5.97, 3.52, 7.4], [-1.99, 5.87, 9.02], [-0.0, 8.22, 9.78], [-1.99, 5.87, 12.19], [-0.0, 8.22, 12.97], [-3.98, 5.87, 14.61], [5.97, 3.52, 15.39], [0.0, 5.87, 17.86], [-1.96, 8.22, 18.52], [-2.1, 5.94, 20.58], [3.97, 3.54, 20.76], [-3.98, 5.87, 6.63], [1.99, 3.52, 7.4], [1.99, 1.17, 9.02], [3.98, 3.52, 9.78], [1.99, 1.17, 12.19], [3.98, 3.52, 12.97], [0.0, 1.17, 14.61], [1.99, 3.52, 15.39], [-3.98, 5.9, 17.84], [1.96, 3.53, 18.52], [-5.84, 5.92, 20.6], [-0.11, 3.49, 20.75], [3.98, 5.87, 6.63], [-5.97, 3.52, 7.4], [1.99, 5.87, 9.02], [-3.98, 3.52, 9.78], [1.99, 5.87, 12.19], [-3.98, 3.52, 12.97], [0.0, 5.87, 14.61], [1.99, 8.22, 15.39], [3.98, 5.84, 17.79], [-5.95, 3.53, 18.44], [2.06, 5.85, 20.55], [0.12, 8.2, 20.76], [0.0, 1.18, 6.63], [-1.99, 3.52, 7.4], [-1.99, 1.17, 9.02], [-0.0, 3.52, 9.78], [5.97, 5.87, 12.19], [-0.0, 3.52, 12.97], [3.98, 5.87, 14.61], [-1.99, 3.52, 15.39], [0.01, 1.17, 17.86], [-1.99, 3.53, 18.43], [5.9, 5.85, 20.52], [-3.97, 3.43, 20.64], [-1.38, 3.53, 34.24], [-5.38, 5.88, 34.33], [1.27, 3.51, 34.33], [-0.05, 1.18, 34.33], [1.27, 1.97, 32.2], [-2.72, 4.32, 32.1], [-1.39, 1.97, 32.09], [-0.06, 4.32, 32.1], [1.27, 5.12, 29.86], [-0.06, 2.77, 29.86], [-1.39, 5.12, 29.86], [2.59, 2.77, 29.86], [-1.39, 3.58, 27.68], [-5.36, 5.91, 27.62], [1.27, 3.57, 27.62], [-0.06, 1.22, 27.64], [1.28, 2.0, 25.33], [-2.71, 4.36, 25.37], [-1.4, 2.02, 25.44], [-0.06, 4.37, 25.43], [1.28, 5.19, 23.27], [-0.05, 2.8, 23.28], [-6.72, 5.16, 23.1], [2.56, 2.8, 23.11], [1.27, 8.22, 34.24], [5.24, 5.88, 34.33], [-4.04, 3.51, 34.33], [2.61, 5.88, 34.33], [3.92, 6.67, 32.2], [-0.06, 9.02, 32.1], [1.27, 6.67, 32.09], [-5.36, 4.32, 32.1], [-4.04, 5.12, 29.86], [2.59, 7.47, 29.86], [-6.69, 5.12, 29.86], [-2.71, 2.77, 29.86], [1.27, 8.27, 27.68], [5.24, 5.91, 27.63], [-4.04, 3.56, 27.6], [2.6, 5.91, 27.63], [3.92, 6.71, 25.23], [-0.06, 9.07, 25.43], [1.28, 6.72, 25.44], [-5.36, 4.36, 25.37], [-4.04, 5.23, 23.24], [2.57, 7.52, 23.09], [3.92, 5.19, 23.04], [-2.68, 2.82, 23.1], [3.92, 3.53, 34.24], [-0.07, 5.88, 34.33], [-1.38, 8.2, 34.33], [-2.7, 5.88, 34.33], [-1.39, 6.67, 32.2], [2.59, 4.32, 32.1], [-4.04, 6.67, 32.09], [5.25, 4.32, 32.1], [6.57, 5.12, 29.86], [-2.71, 7.47, 29.86], [3.92, 5.12, 29.86], [-0.06, 7.47, 29.86], [3.92, 3.58, 27.68], [-0.06, 5.92, 27.64], [-1.39, 8.26, 27.62], [-2.72, 5.92, 27.63], [-1.4, 6.69, 25.33], [2.6, 4.36, 25.38], [-4.04, 6.72, 25.38], [5.24, 4.37, 25.38], [6.56, 5.19, 23.26], [-2.67, 7.49, 23.12], [-1.36, 5.15, 23.1], [-0.07, 7.49, 23.27]], "relaxed_positions_A": [[0.0, 5.87, 6.63], [5.97, 3.52, 7.4], [-1.99, 5.87, 9.02], [-0.0, 8.22, 9.78], [-1.99, 5.87, 12.19], [0.0, 8.22, 12.97], [-3.98, 5.87, 14.61], [5.97, 3.52, 15.39], [-0.01, 5.88, 17.87], [-1.96, 8.23, 18.56], [-2.09, 5.97, 20.59], [3.97, 3.58, 20.79], [-3.98, 5.87, 6.63], [1.99, 3.52, 7.4], [1.99, 1.17, 9.02], [3.98, 3.52, 9.78], [1.99, 1.17, 12.19], [3.98, 3.52, 12.97], [0.0, 1.17, 14.61], [1.99, 3.52, 15.39], [-3.98, 5.9, 17.86], [1.96, 3.53, 18.56], [-5.87, 5.96, 20.6], [-0.13, 3.52, 20.77], [3.98, 5.87, 6.63], [-5.97, 3.52, 7.4], [1.99, 5.87, 9.02], [-3.98, 3.52, 9.78], [1.99, 5.87, 12.19], [-3.98, 3.52, 12.97], [0.0, 5.87, 14.61], [1.99, 8.22, 15.39], [3.98, 5.85, 17.81], [-5.96, 3.53, 18.45], [2.04, 5.88, 20.54], [0.13, 8.23, 20.77], [0.0, 1.18, 6.63], [-1.99, 3.52, 7.4], [-1.99, 1.17, 9.02], [-0.0, 3.52, 9.78], [5.97, 5.87, 12.19], [0.0, 3.52, 12.97], [3.98, 5.87, 14.61], [-1.99, 3.52, 15.39], [0.01, 1.18, 17.87], [-2.0, 3.53, 18.45], [5.92, 5.88, 20.51], [-3.98, 3.44, 20.66], [-1.38, 3.53, 34.28], [-5.37, 5.88, 34.37], [1.27, 3.51, 34.38], [-0.05, 1.19, 34.37], [1.27, 1.98, 32.25], [-2.71, 4.33, 32.14], [-1.38, 1.98, 32.14], [-0.06, 4.33, 32.14], [1.27, 5.13, 29.9], [-0.06, 2.78, 29.9], [-1.38, 5.13, 29.9], [2.6, 2.78, 29.9], [-1.39, 3.58, 27.71], [-5.36, 5.92, 27.66], [1.27, 3.57, 27.66], [-0.06, 1.23, 27.67], [1.28, 2.0, 25.34], [-2.71, 4.35, 25.41], [-1.4, 2.01, 25.47], [-0.06, 4.37, 25.45], [1.29, 5.18, 23.32], [-0.04, 2.78, 23.3], [-6.72, 5.15, 23.13], [2.57, 2.79, 23.13], [1.27, 8.23, 34.28], [5.24, 5.88, 34.37], [-4.04, 3.51, 34.38], [2.61, 5.89, 34.37], [3.92, 6.67, 32.25], [-0.06, 9.02, 32.14], [1.27, 6.67, 32.14], [-5.36, 4.33, 32.14], [-4.04, 5.13, 29.9], [2.6, 7.47, 29.9], [-6.69, 5.13, 29.9], [-2.71, 2.78, 29.9], [1.27, 8.27, 27.71], [5.24, 5.92, 27.67], [-4.04, 3.57, 27.65], [2.6, 5.92, 27.67], [3.92, 6.71, 25.26], [-0.05, 9.06, 25.45], [1.28, 6.71, 25.47], [-5.36, 4.35, 25.41], [-4.04, 5.21, 23.31], [2.56, 7.51, 23.12], [3.92, 5.18, 23.12], [-2.67, 2.82, 23.14], [3.92, 3.53, 34.28], [-0.07, 5.88, 34.37], [-1.38, 8.21, 34.38], [-2.7, 5.89, 34.37], [-1.39, 6.67, 32.25], [2.59, 4.33, 32.14], [-4.04, 6.67, 32.14], [5.25, 4.33, 32.14], [6.58, 5.13, 29.9], [-2.71, 7.47, 29.9], [3.92, 5.13, 29.9], [-0.06, 7.47, 29.9], [3.92, 3.58, 27.71], [-0.06, 5.92, 27.67], [-1.39, 8.26, 27.66], [-2.71, 5.92, 27.66], [-1.39, 6.69, 25.34], [2.6, 4.35, 25.42], [-4.04, 6.72, 25.42], [5.24, 4.35, 25.42], [6.56, 5.17, 23.31], [-2.68, 7.48, 23.15], [-1.36, 5.14, 23.13], [-0.07, 7.48, 23.29]], "largest_force_eV_per_A": 0.016}, "run_times": ["structure search with the learned potential PET-MAD and D3 (120 atoms): 193 s on 16 vCPUs (AMD EPYC).", "r²SCAN+rVV10 relaxation of a slab in our DFT code, 2 runs (72 to 120 atoms): 44 to 654 s each on 16 vCPUs (AMD EPYC, Intel Xeon).", "r²SCAN+rVV10 single point of a slab in our DFT code, 2 runs (72 to 120 atoms): 72 to 315 s each on 16 vCPUs (AMD EPYC).", "r²SCAN+rVV10 relaxation of a slab in our DFT code (48 atoms): 84 s on 16 vCPUs (AMD EPYC).", "r²SCAN+rVV10 single point of a slab in our DFT code (48 atoms): 108 s on 16 vCPUs (AMD EPYC)."]}